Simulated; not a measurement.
{"series": "Capture at the (+2/+1) level of Be_Ga in wurtzite GaN, alone and with a neighbouring defect", "what_changes": "the neighbour", "about": "These values are gathered from the members' own records, and the series may have further members that aren't given here. A pair of members is compared in the methods that have both. The methods disagree on it if two put it in opposite orders, each by more than any stated margin, and it's otherwise too close to tell if one is within that margin. Signs are counted likewise. A percentage is null where the mean size is within the margin. Agreement between methods doesn't show that they're right.", "quantities": [{"quantity": "the level above the valence band, in eV", "methods_and_checks": ["DFT, in supercells of 120 to 224 sites, with the screened hybrid HSE06, r²SCAN with 1/ε∞ of exact exchange (DD-r²SCAN), the middle-range hybrid HISS and plain r²SCAN. Each has its own band edges and its own curves, along the line between the two charges' minima. A small v is a vacancy. HSE06's levels passed their lab check, missing 55 measured ones, mostly in Si, Ge and GaN, by 0.13 eV on average (10% of the gap), while HISS's and r²SCAN's failed it. HSE06's differences within a host missed by 0.14 eV, nearly their own mean size, its only three in oxides were about 0.4 eV too shallow, and no gate oxide or silicon nitride was checked."], "members": [{"member": "Be_Ga–v_Ga", "note": "Its own record has further notes. The search for starts, in HSE06 or r²SCAN, met a state well under its own lowest Be_Ga–v_Ga(+2), at this charge or another, in which the host had rearranged further or another defect had formed. That state wasn't taken as a start. The search for starts, in HSE06 or r²SCAN, met a state well under its own lowest Be_Ga–v_Ga(+1), at this charge or another, in which the host had rearranged further or another defect had formed. That state wasn't taken as a start.", "HSE06": 0.57, "DD-r²SCAN": 0.88, "HISS": 1.05, "r²SCAN": 0.06}, {"member": "Be_Ga–v_N", "note": "+1 is never the stable charge.", "HSE06": 1.14, "DD-r²SCAN": 1.34, "HISS": 1.59, "r²SCAN": 0.52}, {"member": "Be_Ga–P_N", "note": "+2 is never the stable charge. It's outside the gap in r²SCAN.", "HSE06": 0.28, "DD-r²SCAN": 0.52, "HISS": 0.63, "r²SCAN": -0.19}, {"member": "As_N–Be_Ga", "note": "Its own record has further notes. It's outside the gap in r²SCAN.", "HSE06": 0.31, "DD-r²SCAN": 0.52, "HISS": 0.62, "r²SCAN": -0.17}], "agreement": {"margin": 0.03, "all methods": {"on_each_member's_sign": {"agree": 2, "disagree": 2}, "on_each_pair's_order": {"agree": 5, "disagree": 0, "too_close_to_tell": 1}}, "DD-r²SCAN against HSE06": {"on_each_member's_sign": {"agree": 4, "disagree": 0}, "on_each_pair's_order": {"agree": 5, "disagree": 0, "too_close_to_tell": 1}, "mean_difference": 0.24, "mean_absolute_difference_as_percent_of_the_mean_size": 41.7, "mean_absolute_difference_in_changes_between_members_as_percent_of_their_mean_size": 12.7}, "HISS against HSE06": {"on_each_member's_sign": {"agree": 4, "disagree": 0}, "on_each_pair's_order": {"agree": 5, "disagree": 0, "too_close_to_tell": 1}, "mean_difference": 0.398, "mean_absolute_difference_as_percent_of_the_mean_size": 69.1, "mean_absolute_difference_in_changes_between_members_as_percent_of_their_mean_size": 21.5}, "r²SCAN against HSE06": {"on_each_member's_sign": {"agree": 2, "disagree": 2}, "on_each_pair's_order": {"agree": 5, "disagree": 0, "too_close_to_tell": 1}, "mean_difference": -0.52, "mean_absolute_difference_as_percent_of_the_mean_size": 90.4, "mean_absolute_difference_in_changes_between_members_as_percent_of_their_mean_size": 16.9}}}, {"quantity": "the mean of the two charges' relaxation energies, in eV", "methods_and_checks": ["DFT, in supercells of 120 to 224 sites, with the screened hybrid HSE06, r²SCAN with 1/ε∞ of exact exchange (DD-r²SCAN), the middle-range hybrid HISS and plain r²SCAN. Each has its own band edges and its own curves, along the line between the two charges' minima. A small v is a vacancy. These missed their lab check: 20 in HSE06, mostly in GaN, were too large by 0.17 eV on average (53% of their mean), as an offset and not a factor, though changes within a host were good to 28%."], "members": [{"member": "Be_Ga–v_Ga", "note": "Its own record has further notes. r²SCAN's rests on an extended curve.", "HSE06": 0.69, "DD-r²SCAN": 0.71, "HISS": 0.77, "r²SCAN": 0.59}, {"member": "Be_Ga–v_N", "note": "+1 is never the stable charge.", "HSE06": 1.0, "DD-r²SCAN": 1.01, "HISS": 1.07, "r²SCAN": 0.91}, {"member": "Be_Ga–P_N", "note": "+2 is never the stable charge. r²SCAN's rests on an extended curve.", "HSE06": 0.68, "DD-r²SCAN": 0.72, "HISS": 0.81, "r²SCAN": 0.56}, {"member": "As_N–Be_Ga", "note": "Its own record has further notes. r²SCAN's rests on an extended curve.", "HSE06": 0.6, "DD-r²SCAN": 0.63, "HISS": 0.71, "r²SCAN": 0.47}], "agreement": {"margin": 0.03, "all methods": {"on_each_member's_sign": {"agree": 4, "disagree": 0}, "on_each_pair's_order": {"agree": 5, "disagree": 0, "too_close_to_tell": 1}}, "DD-r²SCAN against HSE06": {"on_each_member's_sign": {"agree": 4, "disagree": 0}, "on_each_pair's_order": {"agree": 5, "disagree": 0, "too_close_to_tell": 1}, "mean_difference": 0.025, "mean_absolute_difference_as_percent_of_the_mean_size": 3.4, "mean_absolute_difference_in_changes_between_members_as_percent_of_their_mean_size": 8.3}, "HISS against HSE06": {"on_each_member's_sign": {"agree": 4, "disagree": 0}, "on_each_pair's_order": {"agree": 5, "disagree": 0, "too_close_to_tell": 1}, "mean_difference": 0.0975, "mean_absolute_difference_as_percent_of_the_mean_size": 13.1, "mean_absolute_difference_in_changes_between_members_as_percent_of_their_mean_size": 17.4}, "r²SCAN against HSE06": {"on_each_member's_sign": {"agree": 4, "disagree": 0}, "on_each_pair's_order": {"agree": 5, "disagree": 0, "too_close_to_tell": 1}, "mean_difference": -0.11, "mean_absolute_difference_as_percent_of_the_mean_size": 14.8, "mean_absolute_difference_in_changes_between_members_as_percent_of_their_mean_size": 11.6}}}, {"quantity": "the classical barrier to capturing an electron, in eV, where the level is in the gap and the curves give one under 2.5", "methods_and_checks": ["DFT, in supercells of 120 to 224 sites, with the screened hybrid HSE06, r²SCAN with 1/ε∞ of exact exchange (DD-r²SCAN), the middle-range hybrid HISS and plain r²SCAN. Each has its own band edges and its own curves, along the line between the two charges' minima. A small v is a vacancy. These missed their lab check: half of 16 in HSE06 were 0.12 to 2.3 eV where the measured activation energy is under 0.09, so a high one doesn't show that the real capture is slow."], "members": [{"member": "Be_Ga–v_Ga", "note": "Its own record has further notes. HSE06's, DD-r²SCAN's and HISS's rest on an extended curve."}, {"member": "Be_Ga–v_N", "note": "+1 is never the stable charge. HSE06's, DD-r²SCAN's, HISS's and r²SCAN's rest on an extended curve."}, {"member": "Be_Ga–P_N", "note": "+2 is never the stable charge."}, {"member": "As_N–Be_Ga", "note": "Its own record has further notes."}]}, {"quantity": "the classical barrier to capturing a hole, in eV, where the level is in the gap and the curves give one under 2.5", "methods_and_checks": ["DFT, in supercells of 120 to 224 sites, with the screened hybrid HSE06, r²SCAN with 1/ε∞ of exact exchange (DD-r²SCAN), the middle-range hybrid HISS and plain r²SCAN. Each has its own band edges and its own curves, along the line between the two charges' minima. A small v is a vacancy. These missed their lab check: half of 16 in HSE06 were 0.12 to 2.3 eV where the measured activation energy is under 0.09, so a high one doesn't show that the real capture is slow."], "members": [{"member": "Be_Ga–v_Ga", "note": "Its own record has further notes. DD-r²SCAN's and r²SCAN's rest on an extended curve.", "HSE06": 0.0, "DD-r²SCAN": 0.01, "HISS": 0.03}, {"member": "Be_Ga–v_N", "note": "+1 is never the stable charge.", "HSE06": 0.01, "DD-r²SCAN": 0.04, "HISS": 0.08, "r²SCAN": 0.04}, {"member": "Be_Ga–P_N", "note": "+2 is never the stable charge.", "HSE06": 0.06, "DD-r²SCAN": 0.01, "HISS": 0.01}, {"member": "As_N–Be_Ga", "note": "Its own record has further notes.", "HSE06": 0.03, "DD-r²SCAN": 0.0, "HISS": 0.0}]}]}